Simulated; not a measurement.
{"material": "ScIn₃ on Ge(001)", "family": "metallic compounds on silicon and germanium", "design": {"semiconductor": "Ge", "face": "(001)", "contact": "ScIn3"}, "name": "ScIn₃ on Ge(001)", "semiconductor": "Ge", "semiconductor_face": "(001)", "contact": "ScIn3", "contact_structure": "relaxed from COD 1539387", "contact_space_group": "Pm-3m", "spin": "none, so any magnetic order is left out", "terminating_element": null, "segregated_element": null, "method": "Periodic cells of alternating semiconductor and contact, each with two interfaces and its own orientation of the contact, which takes the strain. The learned potential PET-MAD chose each cell's endings and arrangement. Our DFT code then relaxed all but the semiconductor's middle in r²SCAN (PAW, 480 eV). A barrier joins r²SCAN's Fermi level to the bulk's HSE06 band edges through the electrostatic potential in that middle, with spin–orbit coupling in the valence edge. It and the interface energy are means of the cell's two interfaces. The interface energy is against the bulk semiconductor and the strained contact, whose strain energy is the learned potential's, at the chemical potentials given, which are in the middle of any range that is left free, and against the pure element for any added atoms. That with no reservoir has each cell at the potentials that favour it least, of those that the two crystals allow. A relaxation has settled once its forces are under 0.12 eV/Å and the next step promises under 0.03 eV, or once they are under 0.35 eV/Å and two steps have gained under 0.03 eV.", "check_against_measurements": {"summary": "This method failed its comparison with measurements on such contacts. Against published barriers of 12 compound contacts on Si and Ge, half of them sputtered nitrides and most with one reading, it was 0.30 eV off (root mean square). The difference between two contacts was 0.36 eV off, which is worse than the 0.26 eV of predicting none, and had the right sign in only 7 of 18 pairs that differ by 0.2 eV or more. Three of the nitrides, including the worst miss, had an amorphous layer at the interface, which the calculation lacks, but it fails without them too. SiGe and interface energies are unchecked. So these values are this method's, and aren't known to be a real contact's.", "properties": {}}, "known_limit": "In the comparison with measurements, six of the seven contacts on Ge whose electron barriers were calculated under 0.35 eV measure 0.49 to 0.60 eV. So a low calculated electron barrier on Ge, or a high one for holes, is probably not a real contact's.", "notes": ["every interface is clean and at 0 K; the search lets the outer 3 to 4 Å of each crystal mix, which for a reactive metal can take up most or all of the contact, as that may be only 11 Å thick", "the search is short and can miss the lowest arrangement, and the barriers have no image lowering or band bending", "the k-mesh is shifted to leave out the zone's centre, so states at a band's very edge aren't sampled; a negative barrier means that the Fermi level lies in the band, and its size is rough", "VASP supplied the band edges' small steps from the k-mesh to the true extrema, and the spin–orbit shift"], "caution": "Some of these results are doubtful; see the notes after them.", "electron_barrier_eV": 0.18, "hole_barrier_eV": 0.48, "hse06_band_gap_eV": 0.65, "interface_energy_J_per_m2": 0.59, "interface_energy_with_no_reservoir_J_per_m2": 1.05, "values_are": "means over the cells", "cells_without_a_result": 0, "barrier_standard_error_eV": 0.14, "barrier_standard_error_is": "from the 0.14 eV by which such a contact's cells usually scatter", "chemical_potentials_against_the_elements_eV": {"Ge": 0.0, "Sc": -0.81, "In": -0.27}, "cells": [{"contact_face": "(100)", "contact_strains_percent": [-0.0, -0.0], "area_angstrom2": 80.5, "formula": "Ge75In40Sc19", "electron_barrier_eV": 0.18, "hole_barrier_eV": 0.48, "interface_energy_J_per_m2": 0.59, "k_mesh": [4, 4, 1], "largest_force_eV_per_angstrom": 0.082, "relaxation_settled": true, "thickest_mixed_layer_angstrom": 1.8, "contact_atoms": 59, "contact_atoms_over_3.6_angstrom_from_the_semiconductors": 39, "structure_from_the_learned_potential": {"lattice_angstrom": [[4.013, 8.027, 0.0], [-8.027, 4.013, 0.0], [-0.921, -1.585, 37.902]], "species": ["In", "In", "In", "In", "In", "In", "In", "In", "Sc", "Sc", "Sc", "In", "In", "Sc", "In", "In", "Ge", "Ge", "Ge", "Ge", "Ge", "Sc", "Sc", "Ge", "Ge", "Ge", "Ge", "Ge", "Ge", "Ge", "Ge", "Ge", "Ge", "Ge", "Ge", "Ge", "Ge", "Ge", "Ge", "Ge", "Ge", "Ge", "Ge", "Ge", "Ge", "Ge", "Ge", "Ge", "Ge", "Ge", "Ge", "Ge", "Ge", "Ge", "Ge", "Ge", "Ge", "Ge", "Ge", "Ge", "Ge", "Ge", "Ge", "Ge", "Ge", "Ge", "Ge", "Ge", "Ge", "Ge", "Ge", "Ge", "Ge", "Ge", "Ge", "Ge", "Ge", "Ge", "Ge", "Ge", "Ge", "Ge", "Ge", "Ge", "Ge", "Ge", "Ge", "Ge", "Sc", "Ge", "Ge", "Ge", "Ge", "Ge", "In", "In", "In", "In", "Sc", "Sc", "Sc", "Sc", "In", "In", "In", "In", "In", "In", "In", "In", "Sc", "Sc", "Sc", "Sc", "In", "In", "In", "In", "In", "In", "In", "In", "In", "In", "In", "In", "Sc", "Sc", "Sc", "Sc", "In", "In", "In", "In"], "cartesian_positions_angstrom": [[0.981, 9.591, -14.71], [-4.076, 4.561, -14.68], [-5.148, 7.616, -14.486], [-2.087, 8.604, -14.536], [-3.153, 11.503, -14.497], [-1.044, 5.604, -14.499], [-0.038, 2.696, -14.498], [1.921, 6.518, -14.322], [-3.333, 6.404, -12.462], [-0.523, 10.66, -12.417], [2.738, 8.953, -12.418], [-6.322, 5.131, -12.208], [-0.296, 7.582, -12.134], [1.695, 4.052, -11.613], [-3.533, 9.488, -11.923], [-1.38, 4.043, -11.832], [2.133, 6.716, -11.101], [-2.776, 2.081, -10.189], [-5.068, 6.097, -9.986], [-2.508, 6.093, -9.919], [-1.508, 10.056, -9.959], [-0.009, 2.112, -9.434], [0.177, 5.862, -9.357], [1.984, 8.021, -8.831], [-5.922, 8.158, -8.692], [-2.122, 3.981, -8.566], [-5.88, 4.075, -8.622], [-1.951, 8.105, -8.506], [-8.016, 4.032, -7.26], [0.042, 3.934, -7.144], [0.086, 7.988, -7.123], [-4.022, 4.024, -7.009], [-4.004, 8.081, -7.122], [0.004, 9.996, -5.673], [-4.008, 6.07, -5.67], [-4.014, 10.091, -5.718], [-0.006, 1.95, -5.7], [0.005, 5.975, -5.701], [2.007, 6.02, -4.257], [-2.007, 2.007, -4.257], [-2.007, 6.02, -4.257], [-2.007, 10.033, -4.257], [-6.02, 6.02, -4.257], [2.007, 8.027, -2.838], [-2.007, 4.013, -2.838], [-2.007, 8.027, -2.838], [-6.02, 4.013, -2.838], [-6.02, 8.027, -2.838], [-4.013, 8.027, -1.419], [0.0, 0.0, -1.419], [0.0, 4.013, -1.419], [0.0, 8.027, -1.419], [-4.013, 4.013, -1.419], [-4.013, 10.033, 0.0], [0.0, 2.007, 0.0], [0.0, 6.02, 0.0], [0.0, 10.033, 0.0], [-4.013, 6.02, 0.0], [-2.007, 6.02, 1.419], [-2.007, 10.033, 1.419], [-6.02, 6.02, 1.419], [2.007, 6.02, 1.419], [-2.007, 2.007, 1.419], [-2.007, 8.027, 2.838], [-6.02, 4.013, 2.838], [-6.02, 8.027, 2.838], [2.007, 8.027, 2.838], [-2.007, 4.013, 2.838], [0.0, 4.013, 4.257], [0.0, 8.027, 4.257], [-4.013, 4.013, 4.257], [-4.013, 8.027, 4.257], [0.0, 0.0, 4.257], [0.05, 6.025, 5.701], [-0.059, 10.027, 5.696], [-3.983, 6.026, 5.677], [-4.014, 10.033, 5.697], [-0.036, 2.001, 5.675], [-6.026, 6.018, 7.042], [-1.958, 6.049, 7.096], [-2.065, 1.972, 7.088], [2.049, 5.986, 7.191], [-2.055, 10.06, 7.193], [-2.016, 4.007, 8.435], [-6.099, 4.122, 8.621], [-5.965, 7.91, 8.626], [1.935, 8.056, 8.662], [-1.946, 7.987, 8.674], [-4.018, 10.011, 9.47], [-3.984, 4.312, 9.888], [-0.058, 3.692, 9.894], [-0.139, 0.887, 10.079], [-3.889, 7.096, 10.08], [0.0, 8.015, 10.212], [-3.124, 2.265, 11.852], [-0.888, 5.732, 11.858], [-5.367, 8.422, 11.965], [-6.676, 3.581, 11.967], [2.093, 7.391, 12.022], [-2.099, 8.625, 12.022], [-4.004, 5.351, 12.338], [-0.006, 2.636, 12.334], [0.001, 8.009, 14.282], [-4.016, 10.018, 14.34], [-4.969, 2.932, 14.349], [0.952, 5.053, 14.35], [-2.006, 3.998, 14.368], [-6.02, 6.003, 14.455], [-1.025, 0.901, 14.471], [-3.001, 7.099, 14.467], [-0.003, 2.992, 16.617], [-4.0, 5.014, 16.618], [1.997, 6.979, 16.664], [-1.997, 9.028, 16.66], [-1.005, 6.038, 16.609], [-5.02, 8.032, 16.642], [-3.015, 1.965, 16.616], [-7.014, 3.966, 16.626], [0.985, 4.998, 18.865], [-3.012, 7.004, 18.899], [-0.995, 0.987, 18.86], [-5.018, 3.006, 18.865], [-2.01, 4.008, 18.843], [-6.025, 5.994, 18.87], [0.001, 8.009, 18.872], [-4.007, 10.017, 18.894], [0.005, 3.021, 21.1], [-4.025, 5.026, 21.107], [2.038, 6.987, 21.088], [-2.022, 9.008, 21.085], [-0.976, 5.978, 21.152], [-5.064, 7.996, 21.144], [-2.965, 2.015, 21.067], [-7.045, 4.016, 21.162]]}, "structure_relaxed_in_r2scan": {"lattice_angstrom": [[4.013, 8.027, 0.0], [-8.027, 4.013, 0.0], [-0.908, -1.566, 37.901]], "species": ["In", "In", "In", "In", "In", "In", "In", "In", "Sc", "Sc", "Sc", "In", "In", "Sc", "In", "In", "Ge", "Ge", "Ge", "Ge", "Ge", "Sc", "Sc", "Ge", "Ge", "Ge", "Ge", "Ge", "Ge", "Ge", "Ge", "Ge", "Ge", "Ge", "Ge", "Ge", "Ge", "Ge", "Ge", "Ge", "Ge", "Ge", "Ge", "Ge", "Ge", "Ge", "Ge", "Ge", "Ge", "Ge", "Ge", "Ge", "Ge", "Ge", "Ge", "Ge", "Ge", "Ge", "Ge", "Ge", "Ge", "Ge", "Ge", "Ge", "Ge", "Ge", "Ge", "Ge", "Ge", "Ge", "Ge", "Ge", "Ge", "Ge", "Ge", "Ge", "Ge", "Ge", "Ge", "Ge", "Ge", "Ge", "Ge", "Ge", "Ge", "Ge", "Ge", "Ge", "Sc", "Ge", "Ge", "Ge", "Ge", "Ge", "In", "In", "In", "In", "Sc", "Sc", "Sc", "Sc", "In", "In", "In", "In", "In", "In", "In", "In", "Sc", "Sc", "Sc", "Sc", "In", "In", "In", "In", "In", "In", "In", "In", "In", "In", "In", "In", "Sc", "Sc", "Sc", "Sc", "In", "In", "In", "In"], "cartesian_positions_angstrom": [[0.972, 9.571, -14.674], [-4.112, 4.534, -14.679], [-5.15, 7.584, -14.479], [-2.095, 8.596, -14.538], [-3.159, 11.508, -14.509], [-1.077, 5.608, -14.526], [-0.027, 2.685, -14.497], [1.912, 6.504, -14.296], [-3.31, 6.339, -12.476], [-0.523, 10.626, -12.391], [2.77, 8.952, -12.418], [-6.299, 5.036, -12.132], [-0.321, 7.553, -12.106], [1.66, 4.019, -11.641], [-3.51, 9.364, -11.879], [-1.431, 4.021, -11.865], [2.162, 6.67, -11.231], [-2.723, 2.015, -10.15], [-5.05, 6.138, -9.971], [-2.532, 6.134, -9.894], [-1.47, 10.033, -9.927], [0.065, 2.157, -9.507], [0.16, 5.859, -9.387], [1.968, 7.945, -8.794], [-5.936, 8.224, -8.672], [-2.067, 3.979, -8.566], [-5.896, 4.073, -8.629], [-1.954, 8.109, -8.449], [-8.042, 4.031, -7.247], [0.06, 3.973, -7.091], [0.084, 8.026, -7.07], [-4.008, 4.033, -7.041], [-4.02, 8.081, -7.104], [0.002, 10.038, -5.654], [-4.004, 6.062, -5.671], [-4.017, 10.078, -5.701], [-0.009, 1.959, -5.694], [-0.001, 6.01, -5.665], [2.007, 6.02, -4.257], [-2.007, 2.007, -4.257], [-2.007, 6.02, -4.257], [-2.007, 10.033, -4.257], [-6.02, 6.02, -4.257], [2.007, 8.027, -2.838], [-2.007, 4.013, -2.838], [-2.007, 8.027, -2.838], [-6.02, 4.013, -2.838], [-6.02, 8.027, -2.838], [-4.013, 8.027, -1.419], [0.0, 0.0, -1.419], [0.0, 4.013, -1.419], [0.0, 8.027, -1.419], [-4.013, 4.013, -1.419], [-4.013, 10.033, 0.0], [0.0, 2.007, 0.0], [0.0, 6.02, 0.0], [0.0, 10.033, 0.0], [-4.013, 6.02, 0.0], [-2.007, 6.02, 1.419], [-2.007, 10.033, 1.419], [-6.02, 6.02, 1.419], [2.007, 6.02, 1.419], [-2.007, 2.007, 1.419], [-2.007, 8.027, 2.838], [-6.02, 4.013, 2.838], [-6.02, 8.027, 2.838], [2.007, 8.027, 2.838], [-2.007, 4.013, 2.838], [0.0, 4.013, 4.257], [0.0, 8.027, 4.257], [-4.013, 4.013, 4.257], [-4.013, 8.027, 4.257], [0.0, 0.0, 4.257], [0.033, 6.023, 5.679], [-0.03, 10.028, 5.679], [-3.993, 6.023, 5.674], [-4.013, 10.032, 5.691], [-0.022, 2.003, 5.672], [-6.022, 6.013, 7.056], [-1.958, 6.031, 7.08], [-2.054, 1.985, 7.081], [2.03, 5.985, 7.158], [-2.029, 10.055, 7.153], [-2.01, 4.008, 8.452], [-6.119, 4.102, 8.612], [-5.932, 7.921, 8.619], [1.933, 8.052, 8.632], [-1.938, 7.991, 8.631], [-4.02, 10.036, 9.482], [-4.008, 4.381, 9.872], [-0.021, 3.624, 9.883], [-0.194, 0.9, 10.102], [-3.82, 7.098, 10.084], [-0.0, 8.022, 10.185], [-3.045, 2.288, 11.8], [-0.966, 5.718, 11.814], [-5.432, 8.392, 11.872], [-6.613, 3.618, 11.887], [2.051, 7.346, 12.038], [-2.061, 8.67, 12.011], [-4.042, 5.34, 12.358], [0.03, 2.655, 12.36], [-0.004, 8.012, 14.286], [-4.012, 10.018, 14.279], [-4.966, 2.937, 14.343], [0.961, 5.057, 14.35], [-2.011, 4.003, 14.377], [-6.022, 6.003, 14.485], [-1.043, 0.909, 14.456], [-2.979, 7.09, 14.432], [-0.017, 3.007, 16.638], [-4.0, 5.0, 16.647], [2.0, 6.98, 16.691], [-2.014, 9.031, 16.655], [-1.009, 6.047, 16.589], [-5.002, 8.02, 16.619], [-3.015, 1.954, 16.602], [-7.036, 3.988, 16.614], [1.0, 4.992, 18.871], [-3.005, 7.008, 18.892], [-1.002, 0.99, 18.872], [-5.026, 3.001, 18.845], [-2.017, 3.999, 18.856], [-6.028, 6.006, 18.882], [-0.005, 8.015, 18.858], [-4.013, 10.01, 18.884], [0.0, 3.016, 21.098], [-4.024, 5.023, 21.085], [2.025, 6.986, 21.092], [-2.008, 9.015, 21.078], [-0.969, 5.985, 21.14], [-5.065, 7.993, 21.174], [-2.983, 1.996, 21.076], [-7.041, 4.016, 21.14]]}}], "notes_on_the_results": {"notes": ["at electron barriers under 0.28 eV the Fermi level is inside r²SCAN's own conduction band, whose electrons may hold the barrier up", "in its cell the two crystals have mixed, so the interface isn't abrupt: the barrier there is that of the mixed layer found, and not of the contact's own crystal and face, and the interface energy includes the heat of that reaction, as far as this thin cell and short search let it go", "the search could add or remove atoms at the chemical potentials given, as if from a reservoir, and the interface energy includes what that gained; had the two crystals been their only source, with pure elements left over, the same cells would give 1.05 J/m², or less if those elements reacted in turn"]}, "run_times": ["structure search with the learned potential PET-MAD (134 atoms): 948 s on 16 vCPUs (AMD EPYC).", "r²SCAN relaxation in our DFT code (134 atoms): 96 s on 16 vCPUs (AMD EPYC).", "r²SCAN single point in our DFT code (134 atoms): 356 s on 60 vCPUs (Intel Xeon)."]}